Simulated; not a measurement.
{"formula": "PbAs2O6", "space_group": "P-31m", "property": "Seebeck coefficient against doping and temperature", "of": {"carriers": "holes"}, "method": {"name": "Boltzmann equation at a constant relaxation time, on HSE06's bands with spin–orbit coupling, as our own script fitted them to its levels and r²SCAN's", "program": "The DFT code and BoltzTraP2 26.3.1", "known_error": "In our only tests with gaps over 1 eV in r²SCAN, on three oxides and TiCoSb, whose gaps reach 2.2 eV, it fell short of all 14 measured coefficients, typically by a third."}, "notes": ["BoltzTraP2 interpolated the bands from 194 k-points that symmetry leaves distinct, and misses further points near the edges by about 1 meV.", "Each mass is that of one parabolic band with as many holes and the same conductivity or Seebeck coefficient.", "The values without an axis are for grains of all orientations side by side.", "While one sign of carrier conducts, the coefficient depends on how the relaxation time changes with energy, and not on its length. The second set of values has scattering in proportion to the density of states, which in doped crystals missed measurements by more, nearly always falling short, and sometimes had the wrong sign.", "Doping only moves the Fermi level in the static crystal's bands, which is crude at 10²¹ per cm³. Phonon drag and polarons are left out, and whether the crystal can be so doped or so heated isn't calculated.", "The remaining notes are on the crystal's structure and ground state.", "The gap in r²SCAN is typically 20 to 30% too narrow, by our tests.", "With spin–orbit coupling a gap in r²SCAN is usually too narrow, so it needn't be nearer the real one than the gap without."], "caution": "Some of these results are doubtful; see the notes after them.", "structure": {"cell": {"a": 4.889, "c": 5.528}, "sites": [["Pb", "1a", 0, 0, 0], ["As", "2d", "1/3", "2/3", 0.5], ["O", "6k", 0.3841, 0, 0.3127]], "relaxed_in": "r²SCAN", "starting_structure": "a calculated one from the Materials Project"}, "values": {"net_doping_per_cm3": [1e+18, 1e+19, 1e+20, 1e+21], "seebeck_coefficient_microvolt_per_K": {"300 K": [496, 300, 126, 41], "600 K": [592, 395, 208, 87], "900 K": [659, 462, 270, 126]}, "seebeck_coefficient_with_scattering_by_density_of_states_microvolt_per_K": {"300 K": [443, 250, 86, 3], "600 K": [532, 336, 150, 17], "900 K": [585, 388, 196, 43]}, "seebeck_coefficient_by_axis_microvolt_per_K": {"a": {"300 K": [496, 300, 126, 41], "600 K": [592, 395, 208, 86], "900 K": [659, 461, 270, 125]}, "c": {"300 K": [496, 300, 126, 41], "600 K": [592, 395, 207, 88], "900 K": [659, 462, 270, 127]}}, "conductivity_over_relaxation_time_1e18_per_ohm_m_s": {"300 K": [0.047, 0.47, 4.5, 36], "600 K": [0.044, 0.43, 4.2, 35], "900 K": [0.04, 0.4, 3.9, 33]}, "conductivity_over_relaxation_time_by_axis_1e18_per_ohm_m_s": {"a": {"300 K": [0.031, 0.31, 3.0, 24], "600 K": [0.029, 0.29, 2.8, 23], "900 K": [0.027, 0.27, 2.6, 22]}, "c": {"300 K": [0.078, 0.78, 7.5, 60], "600 K": [0.073, 0.72, 7.1, 58], "900 K": [0.067, 0.67, 6.5, 56]}}, "fermi_level_below_the_valence_band_top_eV": {"300 K": [-0.08, -0.02, 0.07, 0.3], "600 K": [-0.23, -0.11, 0.03, 0.28], "900 K": [-0.39, -0.21, -0.02, 0.25]}, "conductivity_mass_in_electron_masses": {"300 K": [0.6, 0.6, 0.63, 0.78], "600 K": [0.65, 0.65, 0.67, 0.81], "900 K": [0.7, 0.71, 0.72, 0.84]}, "seebeck_mass_in_electron_masses": {"300 K": [1.0, 1.0, 1.0, 1.4], "600 K": [1.1, 1.1, 1.1, 1.5], "900 K": [1.2, 1.2, 1.2, 1.6]}, "highest_power_factor_over_relaxation_time_1e10_W_per_m_K2_s": {"300 K": 7.2, "600 K": 26, "900 K": 53}, "doping_at_that_power_factor_per_cm3": {"300 K": 1e+20, "600 K": 1e+21, "900 K": 1e+21}, "seebeck_coefficient_at_that_power_factor_microvolt_per_K": {"300 K": 129, "600 K": 87, "900 K": 126}, "with_a_coefficient_of_at_least_100_microvolt_per_K": {"highest_power_factor_over_relaxation_time_1e10_W_per_m_K2_s": {"600 K": 23}, "doping_at_that_power_factor_per_cm3": {"600 K": 6e+20}, "seebeck_coefficient_at_that_power_factor_microvolt_per_K": {"600 K": 101}}, "gap_of_these_bands_eV": 3.67}, "ground_state": {"method": "r²SCAN", "program": "dft", "energy_above_hull_meV_per_atom": 0, "magnetic_order": "none"}, "notes_on_the_results": {"notes": ["The bands are r²SCAN's, corrected by a fit to HSE06's own levels at 43 k-points. Near the edges the fit misses a point that is left out of it by about 2 meV, on average.", "The bands have a gap of 3.67 eV, against a gap of 2.86 eV in r²SCAN with spin–orbit coupling.", "Within 0.3 eV of their top, the valence bands have maxima at a point near k = (0.33, 0.33, 0.19) (2 valleys). Here k is in the reciprocal axes of the conventional cell. Valleys with a barrier of under 15 meV between them count as one.", "The highest power factor is sought among the dopings of 10¹⁷ to 10²¹ per cm³ that give the coefficient the carriers' own sign, and leave the Fermi level within 0.5 eV of the gap. At 600 and 900 K it is still rising at one of those limits. At 600 K its coefficient is under 100 μV/K in size, so the carriers' own conduction of heat would leave a poor thermoelectric."]}, "run_times": {"this_property": ["r²SCAN+SOC single point with band energies, 3 runs (9 atoms, 81 k-points): from 7 s (bands at 37 k-points) to 13 s (bands at 128 k-points) on 16 vCPUs (Intel Xeon), summing to 28 s.", "r²SCAN+SOC single point with band energies, 2 runs (9 atoms, 81 k-points): 14 s (bands at 14 k-points) and 15 s (bands at 13 k-points) on 4 vCPUs (Intel Xeon).", "Gaussian-process model of a hybrid's correction to the bands, 3 runs: 1 to 2 s each on 4 vCPUs (AMD EPYC), summing to 4 s.", "HSE06+SOC single point with band energies, 2 runs (9 atoms, 4×4×4 k-mesh, light settings): 1.8 min (bands at 12 k-points) and 1.9 min (bands at 18 k-points) on 16 vCPUs (Intel Xeon).", "BoltzTraP2, band interpolation and Boltzmann transport (9 atoms, 2 bands, 194 irreducible k-points): 6 s on 4 vCPUs (AMD EPYC).", "BoltzTraP2, band interpolation and search for valleys (9 atoms, 2 bands, 194 irreducible k-points): 3 s on 4 vCPUs (AMD EPYC).", "Together these used 70 vCPU-minutes."]}}